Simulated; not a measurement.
{"formula": "C12H12CdCl2N2O2", "space_group": "P-1", "property": "Bader charges", "method": {"name": "r²SCAN+rVV10, with Bader's analysis of the density", "program": "our DFT code", "known_error": "In our tests on over 100 crystals, our DFT code's and VASP's mean charges of an element differed by 0.01 e in the median, and by about 0.3 e at most, in perchlorates, where our DFT code's match a calculation with all the electrons."}, "notes": ["Sites are numbered by element in the order of the structure's list, and are given only where an element's atoms differ by 0.05 e or more.", "A Bader charge is not an oxidation state: in a salt it's usually smaller, and in an alloy it also counts how the atoms share the space.", "Our own script averages the atoms' charges, and gives any maximum of the density on a bond between two like atoms of a non-metal or metalloid to those atoms.", "The remaining notes are on the crystal's structure and ground state.", "The gap in r²SCAN+rVV10 is typically 20 to 30% too narrow, by our tests."], "structure": {"cell": {"a": 3.853, "b": 7.893, "c": 9.94, "alpha": 84.09, "beta": 82.65, "gamma": 83.68}, "sites": [["N", "2i", 0.0152, 0.2154, 0.8044], ["H", "2i", 0.0288, 0.6018, 0.0533], ["H", "2i", 0.0793, 0.9075, 0.6972], ["H", "2i", 0.1955, 0.5969, 0.766], ["H", "2i", 0.184, 0.41, 0.3173], ["H", "2i", 0.4068, 0.6062, 0.1332], ["H", "2i", 0.3437, 0.7023, 0.5309], ["Cd", "1a", 0, 0, 0], ["C", "2i", 0.0201, 0.5129, 0.7345], ["C", "2i", 0.1206, 0.6152, 0.1507], ["C", "2i", 0.1922, 0.2409, 0.6866], ["C", "2i", 0.2687, 0.9464, 0.6127], ["C", "2i", 0.3564, 0.1147, 0.5943], ["C", "2i", 0.4128, 0.8327, 0.519], ["O", "2i", 0.2223, 0.4048, 0.6365], ["Cl", "2i", 0.4186, 0.178, 0.1001]], "relaxed_in": "r²SCAN+rVV10", "starting_structure": "a measured one from the Crystallography Open Database"}, "values": {"mean_charges_e": {"N": -1.24, "H": 0.07, "Cd": 1.25, "C": 0.33, "O": -1.12, "Cl": -0.67}, "charges_of_unlike_sites_e": {"H1": 0.05, "H2": 0.1, "H3": 0.06, "H4": 0.06, "H5": 0.05, "H6": 0.08, "C1": 0.41, "C2": 0.32, "C3": 1.29, "C4": 0.0, "C5": 0.01, "C6": -0.02}, "mean_basin_volumes_Å3": {"N": 14.0, "H": 5.6, "Cd": 15.6, "C": 8.5, "O": 14.1, "Cl": 28.1}}, "ground_state": {"method": "r²SCAN+rVV10", "program": "our DFT code", "energy_above_hull_meV_per_atom": 215, "magnetic_order": "none"}, "run_times": {"this_property": ["Our DFT code, r²SCAN+rVV10 single point with Bader charges (31 atoms, 144 k-points): 15 s on 16 vCPUs (AMD EPYC)."]}}